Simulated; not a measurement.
{"formula": "BaP", "space_group": "P-62m", "property": "Bader charges", "method": {"name": "r²SCAN+rVV10, with Bader's analysis of the density", "program": "our DFT code", "known_error": "In our tests on over 100 crystals, our DFT code's and VASP's mean charges of an element differed by 0.01 e in the median, and by about 0.3 e at most, in perchlorates, where our DFT code's match a calculation with all the electrons."}, "notes": ["A Bader charge is not an oxidation state: in a salt it's usually smaller, and in an alloy it also counts how the atoms share the space.", "Our own script averages the atoms' charges, and gives any maximum of the density on a bond between two like atoms of a non-metal or metalloid to those atoms."], "caution": "The crystal's structure or ground state is in some doubt; see the notes after the results.", "structure": {"cell": {"a": 8.471, "c": 6.382}, "sites": [["Ba", "3f", 0.3006, 0, 0], ["Ba", "3g", 0.6375, 0, 0.5], ["P", "2e", 0, 0, 0.3252], ["P", "4h", "1/3", "2/3", 0.1799]], "relaxed_in": "r²SCAN+rVV10", "starting_structure": "a calculated one from the Open Quantum Materials Database"}, "values": {"mean_charges_e": {"Ba": 1.3, "P": -1.3}, "mean_basin_volumes_Å3": {"Ba": 30.2, "P": 35.9}}, "ground_state": {"method": "r²SCAN+rVV10", "program": "our DFT code", "energy_above_hull_meV_per_atom": 3, "magnetic_order": "none"}, "notes_on_the_results": {"notes": ["The remaining notes are on the crystal's structure and ground state.", "At its size, the gap in r²SCAN+rVV10 is typically 20 to 40% too narrow, by our tests, and can be under half the real one."]}, "run_times": {"this_property": ["Our DFT code, r²SCAN+rVV10 single point with Bader charges (12 atoms, 150 k-points): 31 s on 4 vCPUs (AMD EPYC)."]}}